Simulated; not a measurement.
{"formula": "Y3RhIr2Ga2Sn", "space_group": "Amm2", "property": "Mössbauer parameters", "of": {"nucleus": "119Sn"}, "method": {"name": "r²SCAN", "program": "dft", "known_error": "In our tests its isomer shifts missed 27 measured ones by 0.12 mm/s on average, and its splittings were typically a quarter off, and too large for tin(II)."}, "notes": ["The parameters are for atoms at rest. Velocities are for the γ ray of 23.87 keV. The splitting has the sign of eQVzz, for the excited level's tabulated quadrupole moment Q of −132 mb (Stone, IAEA, INDC(NDS)-0833, 2021).", "The isomer shift is against CaSnO₃ or SnO₂, from the density at the nucleus by a straight line that is fitted to the measured shifts of 27 sites. How well it ranks similar crystals hasn't been tested.", "Spin–orbit coupling is left out, which can move the gradients at and beside Ir and Sn. In our tests it moved some heavy elements' by next to nothing, and Bi's in Bi₂Se₃ by over half."], "values": {"sites": {"Sn": {"isomer_shift_mm_per_s": 1.71, "quadrupole_splitting_mm_per_s": 0.07, "Vzz_1e21_V_per_m2": -0.76, "asymmetry": 0.51, "Vzz_axis": "along a"}}}, "structure": {"cell": {"a": 3.887, "b": 12.524, "c": 7.273}, "sites": [["Y", "2a", 0, 0, 0], ["Y", "4d", 0, 0.2089, 0.3938], ["Rh", "2a", 0, 0, 0.6106], ["Ir", "4e", 0.5, 0.1678, 0.0974], ["Ga", "4e", 0.5, 0.127, 0.7251], ["Sn", "2b", 0.5, 0, 0.3526]], "relaxed_in": "r²SCAN", "starting_structure": "a calculated one from the Open Quantum Materials Database"}, "ground_state": {"method": "r²SCAN", "program": "dft", "energy_above_hull_meV_per_atom": 41, "magnetic_order": "none"}, "notes_on_the_results": {"notes": ["At Sn, a coarser mesh of k-points changes the quadrupole splitting by 0.01 mm/s.", "By Löwdin's projections, Sn's valence shell holds 1.31 s and 2.80 p electrons, of which the p orbital along the axis of Vzz holds 0.96 electrons, and the two across it 0.92 each on average. These counts move charge from anions to cations, so they compare only between sites with like neighbours, and to about 0.03 electron. In our tests an imbalance of under 0.2 electron followed the gradient poorly. In a few test crystals an s electron was worth about +3.6 mm/s of shift, and a p electron −0.4."]}, "run_times": {"this_property": ["r²SCAN single point with electric field gradients, 2 runs (9 atoms): 22 s (1,092 k-points) and 41 s (2,304 k-points) on 16 vCPUs (AMD EPYC).", "r²SCAN single point (9 atoms, 528 k-points): 60 s on 4 vCPUs (AMD EPYC).", "Together these used 21 vCPU-minutes."]}}